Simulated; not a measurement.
{"formula": "C2H9N9O", "space_group": "P-1", "property": "effective masses", "method": {"name": "r²SCAN+rVV10 without spin–orbit coupling or phonons, as the bare bands' conductivity masses, averaged over each edge's carriers at 300 K", "program": "The DFT code and BoltzTraP2 26.3.1"}, "notes": ["A carrier's mass is the harmonic mean over directions.", "The distance to the next band is the least at one k-point, among the states within 0.1 eV of the edge.", "A density-of-states mass gives the effective density of states at 300 K, and can lie under the conductivity mass where a band isn't parabolic.", "Values are capped at 50 mₑ. A heavier mass is only rough, and the interpolation's noise can make it far too light.", "Coordinates of k are in the reciprocal axes of the conventional cell.", "The remaining notes are on the crystal's structure and ground state.", "In a crystal of molecules, the gap in r²SCAN+rVV10 was typically 35 to 45% narrower than by G₀W₀ in our tests."], "structure": {"cell": {"a": 6.58, "b": 6.541, "c": 9.128, "alpha": 72.51, "beta": 71.17, "gamma": 68.64}, "sites": [["C", "2i", 0.2178, 0.1406, 0.1415], ["C", "2i", 0.2666, 0.5016, 0.4657], ["H", "2i", 0.1059, 0.0912, 0.6597], ["H", "2i", 0.1405, 0.4175, 0.7045], ["H", "2i", 0.1707, 0.7592, 0.5747], ["H", "2i", 0.2987, 0.8156, 0.3684], ["H", "2i", 0.2877, 0.6107, 0.1273], ["H", "2i", 0.3453, 0.2725, 0.3311], ["H", "2i", 0.3719, 0.0407, 0.6563], ["H", "2i", 0.3794, 0.0759, 0.9055], ["H", "2i", 0.4405, 0.5012, 0.8717], ["O", "2i", 0.3776, 0.0645, 0.2106], ["N", "2i", 0.0031, 0.7658, 0.7976], ["N", "2i", 0.0338, 0.238, 0.9555], ["N", "2i", 0.1068, 0.7086, 0.9161], ["N", "2i", 0.205, 0.3621, 0.6013], ["N", "2i", 0.2396, 0.7115, 0.4683], ["N", "2i", 0.237, 0.1433, 0.988], ["N", "2i", 0.2472, 0.1371, 0.6], ["N", "2i", 0.3538, 0.425, 0.3322], ["N", "2i", 0.4038, 0.5762, 0.1896]], "relaxed_in": "r²SCAN+rVV10", "starting_structure": "a calculated one from the Materials Cloud three-dimensional crystals database, as copied in the data set Massive Atomic Diversity"}, "values": {"electron_mass_mₑ": 8.9, "electron_masses_by_direction_mₑ": {"along a": 3.3, "at 19° from the normal to the ab plane": 34, "at 28° from [1−1−1]": "over 50"}, "electron_density_of_states_mass_mₑ": 11, "effective_density_of_conduction_states_at_300_K_per_cm3": 8.8e+20, "conduction_bottom_at": "zone-boundary point k = (0.5, 0.5, 0)", "distance_to_the_next_conduction_band_eV": 0.08, "hole_mass_mₑ": 20, "hole_masses_by_direction_mₑ": {"at 2° from [1−10]": 7.7, "at 15° from [11−1]": "over 50", "at 12° from c": "over 50"}, "hole_density_of_states_mass_mₑ": 18, "effective_density_of_valence_states_at_300_K_per_cm3": 2e+21, "valence_top_at": "zone-boundary point k = (0, 0.5, 0.5)", "distance_to_the_next_valence_band_eV": 0.07}, "ground_state": {"method": "r²SCAN+rVV10", "program": "dft", "energy_above_hull_meV_per_atom": 208, "magnetic_order": "none"}, "notes_on_the_results": {"notes": ["Electrons, whose edge lies at the zone-boundary point k = (0.5, 0.5, 0): 3.30 mₑ along a, 34.3 at 19° from the normal to the ab plane and 190 at 28° from [1−1−1], with a harmonic mean of 8.88. Their density-of-states mass, with all bands and valleys, is 10.7 mₑ. At the edge's own wavevector, the next band lies 0.22 eV higher. Among the states within 0.1 eV of the edge, that vertical distance falls to about 0.08 eV.", "Holes, whose edge lies at the zone-boundary point k = (0, 0.5, 0.5): 7.66 mₑ at 2° from [1−10], 96 at 15° from [11−1] and 150 at 12° from c, with a harmonic mean of 20.3. Their density-of-states mass, with all bands and valleys, is 18.2 mₑ. At the edge's own wavevector, the next band lies 0.10 eV lower. Among the states within 0.1 eV of the edge, that vertical distance falls to about 0.07 eV."], "on_the_method": {"known_error": "We have no test on crystals of molecules or on bands as narrow as its electrons' and holes', whose masses depend strongly on the functional, and whose real carriers often hop as small polarons."}}, "run_times": {"this_property": ["r²SCAN+rVV10 single point with band energies, 4 runs (42 atoms, 36 k-points): from 17 s (bands at 85 k-points) to 29 s (bands at 320 k-points) on 16 vCPUs, summing to 91 s.", "BoltzTraP2, band interpolation and Boltzmann transport (42 atoms, 6 bands, 340 irreducible k-points): 3 s on 4 vCPUs (AMD EPYC).", "Together these used 24 vCPU-minutes."]}}